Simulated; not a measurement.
{"formula": "Zr4RhZn", "space_group": "I422", "property": "orbital make-up of the electronic states", "method": {"name": "r²SCAN, with Löwdin's projections of the states", "program": "our DFT code", "known_error": "In our tests on 61 crystals, our DFT code and VASP agreed within 0.05 eV on a centre and 1 point on a share nine times in ten, but another choice of orbitals often changes a share by 10 to 60% of itself, and typically moves a centre by 0.1 eV, or by 0.3 for an early metal's d and 0.7 for a metal's p."}, "notes": ["Our DFT code projects the states on free atoms' orbitals, made orthogonal by Löwdin's method, and our own script averages over energy, so counts and shares are approximate.", "A shell's centre is the mean energy of the middle 80% of its filled states, over all its element's atoms, and its marks are the means around their 10% and 90% points. Its count includes its share of the bonds, so a formally empty shell has one too.", "In our tests against measurement (in arXiv:1505.05245 and arXiv:2007.11150), r²SCAN put the d states of Zn and Cd 1.6 to 3.2 eV too high.", "Energies are from the Fermi level, and states are counted down to −12 eV, or −17 for Zr 4d and Zn 3d. A shell may have gaps between its marks, so its centre is a mean and needn't be a level. Weight in a distant band can pull a mark far out, and the centre too.", "Densities of states are of both spins, and are converged to about 5%, except beside narrow peaks and in dips. Those at the Fermi level are averaged over about 0.1 eV, so beside a steep edge they take in its tail.", "The rest of the states lies in shells that aren't named, such as most elements' outer s, or in no orbital, as between the atoms. Most metals' empty p shells aren't projected on, so their neighbours' counts and shares take in part of that weight."], "values": {"filled_shells": {"Zr 4d": {"electrons_per_atom": 3.1, "centre_eV": -1.4, "lower_mark_eV": -3.8, "upper_mark_eV": -0.2}, "Rh 4d": {"electrons_per_atom": 8.4, "centre_eV": -3.05, "lower_mark_eV": -3.8, "upper_mark_eV": -1.5}, "Zn 3d": {"electrons_per_atom": 9.9, "centre_eV": -7.32, "lower_mark_eV": -7.4, "upper_mark_eV": -7.3}}, "states_at_the_fermi_level_per_eV_per_atom": 0.91, "mean_states_per_eV_per_atom_in_ranges_from_the_fermi_level": {"−1.5 to 0 eV": 1.09, "−0.3 to 0 eV": 1.22, "0 to 0.3 eV": 0.83, "0 to 1.5 eV": 0.89}, "shares_at_the_fermi_level_percent": {"Zr 4d": 76, "Rh 4d": 5, "the rest": 18}, "states_at_the_fermi_level_per_eV_per_atom_of_its_element": {"Zr 4d": 1.04, "Rh 4d": 0.29, "Zn 3d": 0.022}}, "structure": {"cell": {"a": 6.679, "c": 5.309}, "sites": [["Zr", "8j", 0.1596, 0.6596, 0.25], ["Rh", "2a", 0, 0, 0], ["Zn", "2b", 0, 0, 0.5]], "relaxed_in": "r²SCAN", "starting_structure": "a calculated one from the Alexandria database"}, "ground_state": {"method": "r²SCAN", "program": "our DFT code", "energy_above_hull_meV_per_atom": 17, "magnetic_order": "none"}, "notes_on_the_results": {"notes": ["Within 1.5 eV of the Fermi level the density of states, per eV and atom and averaged over about 0.1 eV, is highest (1.70) at −0.60 eV. It stays above half of that from −1.03 to +0.08 eV. Within 1.5 eV of the Fermi level it is lowest (0.48) at −1.25 eV.", "The remaining notes are on the crystal's structure and ground state.", "The crystal lies 17 meV per atom above another structure of this formula, one built by analogy with a form of Zr₄AgZn, in space group P4/mmm."]}, "run_times": {"this_property": ["Our DFT code, r²SCAN single point with density of states (6 atoms, 9×9×9 k-mesh, 16×16×16 k-mesh for the density of states): 31 s on 16 vCPUs (Intel Xeon)."]}}